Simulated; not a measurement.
{"formula": "AgCd2PaO6", "space_group": "C2/m", "property": "band gap", "method": {"name": "HSE06, without phonons or spin–orbit coupling, but for the values that name the coupling", "program": "dft", "known_error": "In our three tests on gaps that end in an empty f level, HSE06 without spin–orbit coupling lay 0 to 1.1 eV above the measured optical gap."}, "notes": ["If this gap lies between the filled and the empty d levels of Ag, excitations within that shell can absorb light far below it.", "HSE06's band edges were sought on its k-mesh, at points where the ground state's bands lie at or near their edges, and where its own levels pointed to a narrower gap. So a place that symmetry doesn't fix is usually taken from those bands, and is only rough.", "The change that spin–orbit coupling makes to the gap is from HSE06 made self-consistent with it.", "Coordinates of k are in the reciprocal axes of the conventional cell.", "The remaining notes are on the crystal's structure and ground state.", "Few compounds of Pa have been made, so a missing competing phase is likelier than usual."], "structure": {"cell": {"a": 10.781, "b": 5.734, "c": 5.312, "beta": 116.25}, "sites": [["Ag", "2a", 0, 0, 0], ["Cd", "4i", 0.2516, 0, 0.8143], ["Pa", "2d", 0, 0.5, 0.5], ["O", "4i", 0.3112, 0, 0.482], ["O", "8j", 0.0915, 0.2352, 0.8597]], "relaxed_in": "r²SCAN", "starting_structure": "a calculated one from the Alexandria database"}, "values": {"band_gap_eV": 2.62, "gap_type": "indirect", "valence_top_at": "zone-boundary point k = (0.5, 0.5, 0)", "conduction_bottom_at": "near k = (0, 0.5, 0.5)", "least_direct_gap_eV": 2.73, "least_direct_gap_at": "near k = (1, 0.28, −0.5)", "band_gap_with_spin_orbit_eV": 2.45, "least_direct_gap_with_spin_orbit_eV": 2.54}, "ground_state": {"method": "r²SCAN", "program": "dft", "energy_above_hull_meV_per_atom": 81, "band_gap_eV": 1.56, "band_gap_with_spin_orbit_eV": 1.41, "magnetic_order": "none"}, "run_times": {"this_property": ["HSE06 single point with band energies, 2 runs (10 atoms): 29 s (30 k-points, bands at 5 k-points) and 41 s (64 k-points, bands at 3 k-points) on 16 vCPUs (Intel Xeon).", "HSE06+SOC single point with band energies (10 atoms, 30 k-points, bands at 5 k-points): 3.6 min on 16 vCPUs (Intel Xeon).", "Together these used 77 vCPU-minutes."]}}